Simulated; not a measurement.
{"formula": "C8H20BNaO4", "space_group": "P2_12_12", "property": "spin–orbit splittings at the band edges", "method": {"name": "r²SCAN with spin–orbit coupling", "program": "dft", "known_error": "In our tests on 11 semiconductors with no atom heavier than tellurium, r²SCAN's split-off energies were typically 5% under the measured ones (in Carrier and Wei, arXiv:cond-mat/0403409), while its gaps are usually too narrow, and its spin splittings have had only one test against measurement (Sakano et al., arXiv:1205.3005)."}, "notes": ["The bands, and so the gap, were made self-consistent with spin–orbit coupling, with no atom moved.", "Coordinates of k are in the reciprocal axes of the conventional cell.", "The remaining notes are on the crystal's structure and ground state.", "The gap in r²SCAN+rVV10 is typically 20 to 30% too narrow, by our tests."], "values": {"r²SCAN_gap_without_the_coupling_eV": 5.31, "r²SCAN_gap_with_the_coupling_eV": 5.31, "valence_top_at": "near k = (0.46, 0, 0)", "conduction_bottom_at": "Γ", "valence_spin_splitting_meV": 1, "conduction_spin_splitting_meV": 0, "conduction_spin_splitting_coefficient_α_eV_Å": "under 0.05"}, "structure": {"cell": {"a": 7.314, "b": 14.923, "c": 5.731}, "sites": [["Na", "2a", 0, 0, 0.2377], ["H", "4c", 0.0425, 0.3021, 0.0833], ["H", "4c", 0.0773, 0.1865, 0.7308], ["H", "4c", 0.1181, 0.3743, 0.8584], ["H", "4c", 0.0826, 0.6292, 0.5438], ["H", "4c", 0.1166, 0.4533, 0.2463], ["H", "4c", 0.1252, 0.7376, 0.43], ["H", "4c", 0.2378, 0.1953, 0.341], ["H", "4c", 0.2301, 0.8724, 0.6429], ["H", "4c", 0.2683, 0.2927, 0.9747], ["H", "4c", 0.2537, 0.1163, 0.8349], ["B", "2a", 0, 0, 0.7371], ["C", "4c", 0.1596, 0.34, 0.0184], ["C", "4c", 0.1795, 0.1367, 0.6765], ["C", "4c", 0.1899, 0.6772, 0.4989], ["C", "4c", 0.227, 0.4069, 0.1969], ["O", "4c", 0.0923, 0.0617, 0.5759], ["O", "4c", 0.1251, 0.9549, 0.8992]], "relaxed_in": "r²SCAN+rVV10", "starting_structure": "a measured one from the Crystallography Open Database"}, "ground_state": {"method": "r²SCAN+rVV10", "program": "dft", "energy_above_hull_meV_per_atom": 108, "magnetic_order": "none"}, "notes_on_the_results": {"notes": ["Without the coupling, neither edge is a threefold level that lies clear of the other bands, so no split-off energy is given.", "Spins at the valence edge: the band's two branches lie within 1 meV of each other. The edge lies 0.036 Å⁻¹ from the zone-boundary point k = (0.5, 0, 0), where time reversal makes them meet, and 1.1 meV higher than the band there. That is more than the splitting, so the edge has been moved by something else, and no linear coefficient describes it.", "Spins at the conduction edge: the band's two branches lie within 1 meV of each other. Near Γ they have no splitting that is linear in k, or one with a coefficient under 0.05 eV Å.", "The remaining notes are on the crystal's structure and ground state.", "Its volume ends 7% smaller than in the measured structure from which it began. The calculation leaves out thermal and zero-point expansion."]}, "run_times": {"this_property": ["r²SCAN single point, 2 runs (68 atoms): 12 s (18 k-points) and 21 s (60 k-points) on 16 vCPUs (AMD EPYC).", "r²SCAN single point with band energies, 2 runs (68 atoms, 18 k-points): 16 s (bands at 9 k-points) and 24 s (bands at 37 k-points) on 16 vCPUs (AMD EPYC).", "r²SCAN+SOC single point with band energies (68 atoms, 18 k-points, with a search for the band edges over many further k-points): 2.7 min on 16 vCPUs (AMD EPYC).", "Together these used 62 vCPU-minutes."]}}